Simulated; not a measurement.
{"formula": "ZnGa2Se4", "space_group": "I-4", "property": "surface energy and band edges", "of": {"face": "(1 0 0)", "termination": "half a plane of Se, with ZnGa2 at 1.45 Å beneath it as cut"}, "method": {"name": "r²SCAN on a slab, with HSE06 for the band edges that are marked so", "program": "dft", "known_error": "In our tests on ten faces, ionisation energies were on average 0.4 eV off in HSE06 and 0.8 in r²SCAN, and up to 1.1 and 1.7 too low (MgO), and seven faces' affinities 0.3 and 0.4 eV off on average, and up to 0.9 and 1.2; the surface energy is untested."}, "notes": ["The band edges are the crystal's own, and leave out the face's states in the gap.", "The cut leaves half of one plane on each side, and a face that ends in a whole plane can have very different values.", "The cut breaks 3.3 Ga–Se (2.42 Å) and 3.3 Zn–Se (2.47 Å) bonds per nm², for the two new faces together.", "The slab is bare and stoichiometric. A learned potential (PET-OMat) chose its cut and starting positions, from which r²SCAN relaxed it, with its middle held. A reconstruction may have been missed.", "The remaining notes are on the crystal's structure and ground state.", "The gap in r²SCAN is typically 20 to 30% too narrow, by our tests."], "structure": {"cell": {"a": 5.569, "c": 10.929}, "sites": [["Zn", "2a", 0, 0, 0], ["Ga", "2b", 0, 0, 0.5], ["Ga", "2c", 0, 0.5, 0.25], ["Se", "8g", 0.2362, 0.257, 0.6322]], "relaxed_in": "r²SCAN", "starting_structure": "a calculated one from the Materials Project", "slab": {"atoms": 42, "thickness_A": 16.7, "surface_cell": {"a": 5.57, "b": 10.93, "gamma": 90.0}}}, "values": {"surface_energy_J_per_m2": 0.51, "ionisation_energy_eV": 6.67, "electron_affinity_eV": 4.63, "ionisation_energy_hse06_eV": 7.0, "electron_affinity_hse06_eV": 4.48, "gap_at_face_eV": 1.39, "filled_surface_states_above_valence_top_eV": 0.65, "tensile_surface_stress_averaged_over_directions_N_per_m": 0.0, "outer_atoms_move_out_from_slab_middle_A": {"Se": 0.1}}, "ground_state": {"method": "r²SCAN", "program": "dft", "energy_above_hull_meV_per_atom": 0, "magnetic_order": "none"}, "run_times": {"this_property": ["The learned potential PET-OMat, first guess at the structure, which DFT may not use (7 atoms): 9 s on 4 vCPUs (AMD EPYC).", "The learned potential PET-OMat, screening and relaxations of candidate slabs, 5 runs (at most 128 atoms): from 57 s (1 face) to 4.2 min (13 faces) on 16 vCPUs (AMD EPYC), summing to 9.0 min.", "r²SCAN single point, 23 runs: from 16 s (42 atoms, 3 k-points, cell with vacuum) to 3.4 min (35 atoms, 90 k-points, cell with vacuum) on 16 vCPUs (AMD EPYC), summing to 26 min.", "r²SCAN single point, 9 runs: from 10 s (7 atoms, 63 k-points) to 71 s (28 atoms, 8 k-points, cell with vacuum) on 4 vCPUs (AMD EPYC), summing to 4.1 min.", "r²SCAN relaxation in a fixed cell, 8 runs (6 k-points, cell with vacuum): from 23 s (28 atoms, 6 steps) to 2.5 min (84 atoms, 5 steps) on 16 vCPUs (AMD EPYC), summing to 11 min.", "r²SCAN single point with band energies, 4 runs (cell with vacuum): from 74 s (42 atoms, 8 k-points, bands at 18 k-points) to 4.7 min (84 atoms, 6 k-points, bands at 17 k-points) on 16 vCPUs (AMD EPYC), summing to 12 min.", "r²SCAN single point with band energies (7 atoms, 4×4×4 k-mesh, bands at 1 k-point): 10 s on 4 vCPUs (AMD EPYC).", "HSE06 single point with band energies (7 atoms, 4×4×4 k-mesh, bands at 2 k-points): 33 s on 16 vCPUs (AMD EPYC).", "HSE06 single point, 3 runs (cell with vacuum): from 9.8 min (28 atoms, 6 k-points) to 21 min (56 atoms, 2 k-points) on 16 vCPUs (AMD EPYC), summing to 43 min.", "HSE06 single point (56 atoms, 4 k-points, cell with vacuum): 52 min on 32 vCPUs (AMD EPYC).", "Together these used 55 vCPU-hours.", "These runs were for 8 cuts of its faces together."]}}